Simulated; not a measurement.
{"formula": "Rb2MnV2O7", "space_group": "P4_2/mnm", "property": "band gap", "method": {"name": "HSE06, without phonons or spin–orbit coupling", "program": "dft", "known_error": "In our tests on 44 magnetic insulators of 3d metals, HSE06 missed the measured gap, mostly an edge of absorption, by 0.7 eV on average, and was usually too wide."}, "notes": ["Excitations within a partly filled d shell can absorb light far below this gap.", "The remaining notes are on the crystal's structure and ground state.", "r²SCAN+U can choose the wrong magnetic order, or give one to a crystal that really has none."], "structure": {"cell": {"a": 8.587, "c": 11.852}, "sites": [["Rb", "4f", 0.1488, 0.1488, 0], ["Rb", "4g", 0.3204, 0.6796, 0], ["Mn", "4d", 0, 0.5, 0.25], ["V", "8j", 0.3606, 0.3606, 0.2149], ["O", "4e", 0, 0, 0.3375], ["O", "8j", 0.36, 0.36, 0.3539], ["O", "16k", 0.0869, 0.6833, 0.3386]], "relaxed_in": "r²SCAN+U (U = 1.7 eV on Mn and 1 eV on V)", "starting_structure": "a calculated one from the Materials Project"}, "values": {"band_gap_eV": 3.77, "gap_type": "direct", "valence_top_at": "X", "conduction_bottom_at": "X", "least_direct_gap_eV": 3.77, "sizes_of_the_largest_moments_within_atomic_spheres_μB": {"Mn": 4.05}}, "ground_state": {"method": "r²SCAN+U", "program": "dft", "energy_above_hull_meV_per_atom": 0, "band_gap_eV": 2.74, "magnetic_order": "antiferromagnetic"}, "notes_on_the_results": {"notes": ["The valence bands are as high at A, to within 0.01 eV."]}, "run_times": {"this_property": ["HSE06 single point with band energies (48 atoms, 8 k-points, bands at 3 k-points, spin-polarised): 51 s on 32 vCPUs (AMD EPYC)."]}}